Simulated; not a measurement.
{"material": "amorphous Ti₀.₉Zn₀.₁O₁.₉ on GaN", "family": "amorphous insulators on GaN and silicon carbide", "design": {"channel": "GaN", "host": "Ti", "guest": "Zn", "share": 0.1, "nitrogen": 0}, "what": "one cell of amorphous Ti₀.₉Zn₀.₁O₁.₉", "formula": "Ti33Zn4O70", "method": "Quenched from the melt with the learned potential PET-MAD, which also gave the vibrations, and relaxed with its cell in r²SCAN (our DFT code). The gap with vibrations is from one snapshot, so its difference from the gap at rest is noisy. A gap is at Γ. It passes over one filled level for every 20 anions, and up to as many empty ones that are spread over fewer than ten atoms. The number of empty levels that are passed over is 1 in r²SCAN, 0 in HSE06, and in dielectric-dependent PBE0 0 at rest and 0 in the snapshot. So those four gaps may not all end on the same level. With no empty level passed over in each, and the same filled ones, the gaps would be 3.37, 4.60, 5.20 and 4.52 eV. Our DFT code is version 0.2.0, and VASP is version 6.6.1, in our patched build r10. PET-MAD gives forces in two ways, as the gradient of its energy and by a quicker direct prediction, which needn't agree with it. This cell was quenched with the gradient, and the glasses in the method's own check against measurements with the direct forces. The optical permittivity is from r²SCAN in VASP.", "check_against_measurements": {"summary": "Barriers for holes were compared with 18 photoemission values from three groups, mostly of simple oxides on GaN. A change of insulator within one group's values was 0.63 eV off, against 1.03 eV for predicting no change, but among the metal oxides alone it was hardly better than predicting no change. Barriers for electrons failed the same check (1.6 eV off, no better than no change), and oxynitrides, the interface's own dipole and the other properties are unchecked.", "properties": {"barrier for holes": {"bar": "missed, with an error in a change of 0.63 eV, where 0.5 was allowed and predicting no change gives 1.03", "least_change_taken_as_resolved": "0.65 eV"}}, "failed": {"barrier for electrons": "an error in a change of 1.63 eV, against a bar of 0.50 and 1.60 for predicting no change"}}, "known_limit": "Against 12 measured cases on GaN and SiC, ten of this method's conduction edges were within about 0.8 eV, as often high as low. MgO's was about 3 eV too low, and that of an oxide of Al and Ti 1.5 eV too high. So a change in the barrier for electrons between insulators was no better than predicting none.", "caveats": ["By our own rule, a cell is partly crystallised if its cations' strongest Bragg peak is over half a perfect crystal's. Glassy ones have 0.15 to 0.4 of it, and some lie between.", "The hybrid's gaps of these glasses can miss those of real films by about 2 eV either way. Silica's is 9.9 eV against a measured 8.9 (Afanas'ev and Stesmans, 2000), and MgO's barriers on GaN are 2.3 eV for holes and 0.1 for electrons, against a measured 1.2 and 2.8 (Supardan and colleagues, 2019)."], "quench_ps": 14.1, "partly_crystallised": false, "density_g_cm3": 3.294, "optical_permittivity_zz": 4.297, "gap_ev": {"r2scan": 3.456, "hse06": 4.6, "dielectric_dependent_pbe0": 5.2, "dielectric_dependent_pbe0_with_vibrations": 4.518}, "cations": {"Ti": {"anions_around": 5.121, "median_bond_angstrom": 1.903}, "Zn": {"anions_around": 4.0, "median_bond_angstrom": 1.972}}, "largest_force_left_ev_angstrom": 0.034, "structure_from_learned_potential": {"lattice_angstrom": [[11.447, 0.0, 0.0], [0.0, 11.447, 0.0], [0.0, 0.0, 11.447]], "sites_fractional": [["O", 0.8249, 0.1682, 0.229], ["Zn", 0.8629, 0.7703, 0.7052], ["O", 0.2553, 0.7735, 0.0179], ["O", 0.6824, 0.7512, 0.1859], ["Ti", 0.3559, 0.9699, 0.4793], ["Ti", 0.8471, 0.035, 0.8695], ["Ti", 0.8568, 0.7247, 0.1883], ["Ti", 0.2584, 0.9315, 0.0584], ["Ti", 0.1145, 0.5115, 0.2341], ["Ti", 0.702, 0.2455, 0.6863], ["O", 0.6139, 0.4949, 0.009], ["O", 0.447, 0.6325, 0.9311], ["O", 0.0804, 0.4769, 0.0763], ["O", 0.2419, 0.608, 0.2307], ["O", 0.3362, 0.0265, 0.6378], ["O", 0.8408, 0.5802, 0.3909], ["O", 0.3953, 0.0187, 0.081], ["Ti", 0.836, 0.8953, 0.466], ["O", 0.4406, 0.7279, 0.2359], ["O", 0.2078, 0.3834, 0.2694], ["O", 0.5468, 0.8979, 0.7518], ["O", 0.765, 0.014, 0.4101], ["O", 0.8086, 0.3229, 0.0504], ["Ti", 0.9003, 0.4383, 0.0755], ["O", 0.489, 0.7204, 0.6372], ["O", 0.9757, 0.9794, 0.5089], ["O", 0.9304, 0.1994, 0.419], ["O", 0.9498, 0.4572, 0.9093], ["O", 0.7638, 0.1365, 0.7775], ["O", 0.5453, 0.1809, 0.6755], ["O", 0.0092, 0.66, 0.2327], ["O", 0.1906, 0.0, 0.4657], ["Ti", 0.135, 0.4608, 0.9243], ["Ti", 0.1024, 0.862, 0.5224], ["Ti", 0.4739, 0.0337, 0.7053], ["O", 0.5505, 0.1784, 0.099], ["O", 0.185, 0.0304, 0.9578], ["O", 0.7455, 0.8426, 0.5967], ["O", 0.8562, 0.8281, 0.0763], ["Ti", 0.5848, 0.8351, 0.577], ["O", 0.8735, 0.8007, 0.3377], ["Ti", 0.9763, 0.6663, 0.4071], ["O", 0.5904, 0.5502, 0.2952], ["O", 0.3613, 0.1724, 0.2755], ["O", 0.0933, 0.1763, 0.6221], ["O", 0.521, 0.9793, 0.5462], ["O", 0.135, 0.6049, 0.855], ["Ti", 0.4173, 0.57, 0.2689], ["Ti", 0.2325, 0.4898, 0.4755], ["O", 0.261, 0.5863, 0.5995], ["Zn", 0.6531, 0.5835, 0.1378], ["Ti", 0.419, 0.165, 0.0065], ["Ti", 0.1114, 0.1707, 0.97], ["O", 0.0683, 0.2083, 0.1229], ["O", 0.6066, 0.8131, 0.954], ["Ti", 0.929, 0.4734, 0.7552], ["Ti", 0.5501, 0.8299, 0.2807], ["O", 0.7312, 0.3506, 0.3668], ["Ti", 0.5234, 0.7421, 0.8279], ["O", 0.5889, 0.3845, 0.74], ["O", 0.3241, 0.3212, 0.7209], ["Ti", 0.6866, 0.5147, 0.7019], ["Zn", 0.1827, 0.7655, 0.2415], ["O", 0.9595, 0.7582, 0.5456], ["O", 0.2853, 0.4961, 0.9607], ["O", 0.3438, 0.8189, 0.4942], ["Ti", 0.4597, 0.284, 0.7773], ["Ti", 0.4641, 0.4765, 0.9987], ["O", 0.1408, 0.2997, 0.8658], ["O", 0.4576, 0.324, 0.9342], ["Ti", 0.7466, 0.1841, 0.3849], ["O", 0.0643, 0.4295, 0.6869], ["O", 0.122, 0.7679, 0.4], ["O", 0.374, 0.5089, 0.407], ["Ti", 0.2282, 0.2339, 0.2205], ["Ti", 0.3159, 0.7292, 0.6318], ["O", 0.748, 0.0283, 0.0016], ["Ti", 0.6951, 0.8813, 0.0619], ["Ti", 0.0614, 0.119, 0.4768], ["Ti", 0.1659, 0.3055, 0.6774], ["O", 0.5981, 0.1539, 0.332], ["O", 0.4412, 0.9566, 0.3307], ["O", 0.959, 0.392, 0.2325], ["O", 0.8251, 0.5737, 0.1199], ["Ti", 0.9671, 0.2348, 0.2579], ["O", 0.7387, 0.2071, 0.5461], ["O", 0.2139, 0.3463, 0.5274], ["Ti", 0.2783, 0.6626, 0.9118], ["O", 0.0869, 0.5365, 0.4076], ["O", 0.8457, 0.6025, 0.7163], ["O", 0.1757, 0.8122, 0.649], ["O", 0.6324, 0.6381, 0.7859], ["Ti", 0.496, 0.0866, 0.237], ["O", 0.6071, 0.7941, 0.4212], ["O", 0.3453, 0.7539, 0.7929], ["O", 0.6033, 0.9539, 0.179], ["O", 0.1173, 0.1714, 0.328], ["Zn", 0.7241, 0.1824, 0.0873], ["O", 0.1857, 0.9208, 0.1905], ["O", 0.8044, 0.3832, 0.714], ["Ti", 0.7033, 0.4983, 0.3984], ["O", 0.4239, 0.4683, 0.1517], ["O", 0.8754, 0.8992, 0.8064], ["O", 0.6574, 0.5251, 0.5516], ["O", 0.9745, 0.1208, 0.9121], ["O", 0.2779, 0.2254, 0.0596], ["O", 0.4306, 0.1237, 0.849]]}, "structure_after_r2scan": {"lattice_angstrom": [[11.379, -0.071, 0.06], [-0.071, 11.293, -0.227], [0.06, -0.227, 11.624]], "sites_fractional": [["O", 0.8263, 0.1645, 0.2319], ["Zn", 0.8727, 0.7747, 0.6977], ["O", 0.2561, 0.7812, 0.0059], ["O", 0.6817, 0.7501, 0.186], ["Ti", 0.3541, 0.9771, 0.4805], ["Ti", 0.8483, 0.0374, 0.87], ["Ti", 0.8584, 0.723, 0.1901], ["Ti", 0.2597, 0.9328, 0.0662], ["Ti", 0.1123, 0.5185, 0.2282], ["Ti", 0.7024, 0.2426, 0.6896], ["O", 0.6088, 0.5041, 0.9945], ["O", 0.4413, 0.6501, 0.9497], ["O", 0.0919, 0.4668, 0.0711], ["O", 0.2472, 0.6063, 0.2437], ["O", 0.3308, 0.0204, 0.6436], ["O", 0.8347, 0.5875, 0.3823], ["O", 0.4016, 0.0176, 0.0776], ["Ti", 0.8275, 0.8931, 0.4651], ["O", 0.4366, 0.7304, 0.2662], ["O", 0.2017, 0.3826, 0.2823], ["O", 0.5346, 0.8806, 0.7483], ["O", 0.7674, 0.0208, 0.4167], ["O", 0.8052, 0.3223, 0.054], ["Ti", 0.903, 0.4356, 0.078], ["O", 0.4727, 0.7184, 0.5751], ["O", 0.9772, 0.9815, 0.5013], ["O", 0.9292, 0.212, 0.4225], ["O", 0.9446, 0.458, 0.9145], ["O", 0.7686, 0.132, 0.7726], ["O", 0.5473, 0.1684, 0.6836], ["O", 0.0054, 0.647, 0.2271], ["O", 0.1932, 0.0194, 0.4714], ["Ti", 0.1317, 0.4589, 0.9147], ["Ti", 0.112, 0.8693, 0.5151], ["Ti", 0.4675, 0.0241, 0.7115], ["O", 0.5507, 0.1845, 0.1057], ["O", 0.179, 0.0277, 0.9702], ["O", 0.7491, 0.8448, 0.6024], ["O", 0.8615, 0.8306, 0.0842], ["Ti", 0.5855, 0.8295, 0.5757], ["O", 0.877, 0.8044, 0.3338], ["Ti", 0.9791, 0.6696, 0.4029], ["O", 0.5903, 0.5462, 0.289], ["O", 0.3578, 0.1713, 0.2787], ["O", 0.0785, 0.1751, 0.6325], ["O", 0.5165, 0.9713, 0.5514], ["O", 0.1231, 0.6131, 0.8647], ["Ti", 0.4209, 0.5607, 0.2753], ["Ti", 0.2246, 0.4698, 0.4536], ["O", 0.2493, 0.5825, 0.5718], ["Zn", 0.6511, 0.5773, 0.1338], ["Ti", 0.4214, 0.1677, 0.0108], ["Ti", 0.1128, 0.1707, 0.9763], ["O", 0.0695, 0.2071, 0.1283], ["O", 0.6232, 0.8118, 0.9554], ["Ti", 0.9271, 0.4793, 0.7648], ["Ti", 0.5609, 0.8337, 0.2865], ["O", 0.7375, 0.3532, 0.3617], ["Ti", 0.524, 0.7435, 0.8466], ["O", 0.5888, 0.3798, 0.7384], ["O", 0.3266, 0.3057, 0.7101], ["Ti", 0.6858, 0.5136, 0.6985], ["Zn", 0.2526, 0.7779, 0.281], ["O", 0.9606, 0.7601, 0.5408], ["O", 0.2892, 0.4958, 0.927], ["O", 0.3081, 0.8276, 0.4759], ["Ti", 0.4589, 0.2777, 0.7789], ["Ti", 0.457, 0.4843, 0.9947], ["O", 0.1472, 0.2918, 0.8675], ["O", 0.4561, 0.3238, 0.9333], ["Ti", 0.7474, 0.1862, 0.3875], ["O", 0.0747, 0.4344, 0.7186], ["O", 0.1127, 0.7763, 0.3856], ["O", 0.3784, 0.486, 0.4009], ["Ti", 0.2243, 0.2325, 0.225], ["Ti", 0.3096, 0.7224, 0.6147], ["O", 0.7497, 0.0296, 0.0029], ["Ti", 0.7053, 0.8845, 0.0681], ["Ti", 0.0558, 0.1261, 0.4799], ["Ti", 0.1643, 0.3004, 0.6834], ["O", 0.5969, 0.1591, 0.3344], ["O", 0.4483, 0.9603, 0.338], ["O", 0.9602, 0.3945, 0.2293], ["O", 0.8209, 0.5705, 0.1175], ["Ti", 0.9669, 0.2373, 0.2626], ["O", 0.7315, 0.2201, 0.5456], ["O", 0.192, 0.3397, 0.5286], ["Ti", 0.2731, 0.6656, 0.8986], ["O", 0.0798, 0.5361, 0.4023], ["O", 0.84, 0.6067, 0.7257], ["O", 0.1709, 0.8098, 0.6426], ["O", 0.6076, 0.6399, 0.7644], ["Ti", 0.4948, 0.0898, 0.2392], ["O", 0.6383, 0.8128, 0.4173], ["O", 0.3525, 0.7279, 0.7733], ["O", 0.6072, 0.9564, 0.1831], ["O", 0.1117, 0.1655, 0.3267], ["Zn", 0.7239, 0.1816, 0.0951], ["O", 0.215, 0.919, 0.2074], ["O", 0.806, 0.3842, 0.7182], ["Ti", 0.703, 0.5003, 0.395], ["O", 0.4177, 0.4704, 0.1436], ["O", 0.8838, 0.8991, 0.8103], ["O", 0.6634, 0.5203, 0.5508], ["O", 0.9727, 0.1275, 0.9175], ["O", 0.2808, 0.2273, 0.0666], ["O", 0.4287, 0.1175, 0.8532]]}, "run_times": ["r²SCAN and HSE06 on the channel's crystal in our DFT code (4 atoms): 11 s on 16 vCPUs (Intel Xeon).", "melt and quench of the insulator on the channel with PET-MAD, 10 runs (290 atoms): 665 to 1,755 s each on 16 vCPUs (AMD EPYC, Intel Xeon).", "r²SCAN relaxation of the stack in our DFT code, 10 runs (380 atoms): 448 to 1,219 s each on 16 vCPUs (AMD EPYC, Intel Xeon).", "melt, quench and vibrations of the glass with PET-MAD, on its energy's gradient, 6 runs (107 atoms): 3,461 to 3,886 s each on 4 vCPUs (AMD EPYC).", "r²SCAN relaxation of the glass in our DFT code, 6 runs (107 atoms): 216 to 431 s each on 16 vCPUs (AMD EPYC).", "levels of the glass in our DFT code, once with HSE06 and twice with dielectric-dependent PBE0, 6 runs (107 atoms): 321 to 784 s each on 16 vCPUs (AMD EPYC, Intel Xeon)."]}